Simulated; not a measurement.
{"formula": "OsSbSe", "space_group": "P2_1/c", "property": "Mössbauer parameters", "of": {"nucleus": "189Os"}, "method": {"name": "r²SCAN", "program": "dft", "known_error": "These runs use's own PAW data, which differ from the ground state's."}, "notes": ["The parameters are for atoms at rest. Velocities are for the γ ray of 36.2 keV. The coupling is eQVzz, for the ground level's tabulated quadrupole moment Q of +860 mb (Stone, IAEA, INDC(NDS)-0833, 2021).", "The isomer shift is against a source of ¹⁸⁹Ir, from the density at the nucleus by a straight line that is fitted to the measured shifts of 5 sites. So few sites, none of them in an alloy, make the known error itself unsure, and three of them are complex ions, which we calculated in salts of our own choice. We haven't compared this nucleus's calculated couplings with measured ones.", "Spin–orbit coupling is left out, which can move the gradients at and beside Os and Sb. In our tests it moved some heavy elements' by next to nothing, and Bi's in Bi₂Se₃ by over half.", "The remaining notes are on the crystal's structure and ground state.", "The gap in r²SCAN is typically 20 to 30% too narrow, by our tests.", "With spin–orbit coupling a gap in r²SCAN is usually too narrow, so it needn't be nearer the real one than the gap without."], "structure": {"cell": {"a": 6.414, "b": 6.338, "c": 6.454, "beta": 112.8}, "sites": [["Os", "4e", 0.2131, 0.0053, 0.2001], ["Sb", "4e", 0.3553, 0.635, 0.121], ["Se", "4e", 0.1502, 0.1331, 0.8175]], "relaxed_in": "r²SCAN", "starting_structure": "a calculated one from the Materials Project"}, "values": {"sites": {"Os": {"isomer_shift_mm_per_s": 0.88, "quadrupole_coupling_mm_per_s": -9.23, "Vzz_1e21_V_per_m2": -13.0, "asymmetry": 0.13, "Vzz_axis": "along its bonds to Sb and Se"}}}, "ground_state": {"method": "r²SCAN", "program": "dft", "energy_above_hull_meV_per_atom": 0, "magnetic_order": "none"}, "notes_on_the_results": {"notes": ["By Löwdin's projections in the DFT code, Os's d orbitals hold 7.23 electrons, and dxy + dx²−y² − (dxz + dyz)/2 − dz² is −0.25, with z along the axis of Vzz. These counts move charge from anions to cations, so they compare only between sites with like neighbours, and to about 0.03 electron. A positive imbalance makes Vzz more positive, but uneven p orbitals, which aren't counted, often outweigh it."]}, "run_times": {"this_property": ["r²SCAN single point with electric field gradients (12 atoms, 180 k-points): 28 s on 4 vCPUs (Intel Xeon).", "r²SCAN single point (12 atoms, 180 k-points): 38 s on 4 vCPUs (AMD EPYC).", "Together these used 4.4 vCPU-minutes."]}}